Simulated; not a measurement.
{"formula": "Na2Be2F7", "space_group": "C2/m", "property": "refractive index and optical absorption", "method": {"name": "r²SCAN by independent particles, moved to HSE06's gap, without excitons, local fields, phonons or spin–orbit coupling", "program": "dft", "known_error": "We have no test on magnets, and in our tests on 54 other crystals with direct gaps over 1.2 eV, it missed the refractive index measured below the gap by 3% on average."}, "notes": ["The onsets share the error of HSE06's gap. We have no test on such magnets, and in our tests on 44 magnetic insulators of 3d metals HSE06 missed the measured gap by 0.7 eV on average.", "Coordinates of k are in the reciprocal axes of the conventional cell.", "The remaining notes are on the crystal's structure and ground state.", "Where the moments lie on non-metals, the gap in r²SCAN can be far narrower than a hybrid functional's.", "r²SCAN can choose the wrong magnetic order, or give one to a crystal that really has none."], "caution": "Some of these results are doubtful; see the notes after them.", "values": {"refractive_index_at_long_wavelengths": 1.39, "electronic_permittivity": 1.92, "refractive_index_at_589_nm": 1.43, "refractive_index_at_589_nm_by_polarisation": {"along b": 1.3, "at 41° from c": 1.33, "at 32° from a": 1.63}, "birefringence_at_long_wavelengths": 0.25, "birefringence_at_589_nm": 0.323, "abbe_number": 10, "onset_of_direct_absorption_at_1_per_μm_eV": 3.07, "onset_above_band_gap_eV": 0.2, "onset_of_direct_absorption_at_10_per_μm_eV": 3.48, "direct_absorption_at_589_nm_per_μm": 0, "efficiency_of_an_ideal_solar_cell_0.5_μm_thick_by_direct_absorption_percent": 3.8}, "structure": {"cell": {"a": 6.542, "b": 9.635, "c": 4.531, "beta": 98.3}, "sites": [["Na", "4g", 0, 0.2995, 0], ["Be", "4i", 0.1972, 0, 0.3448], ["F", "2c", 0, 0, 0.5], ["F", "4i", 0.3911, 0, 0.6319], ["F", "8j", 0.2186, 0.1328, 0.1797]], "relaxed_in": "r²SCAN", "starting_structure": "a calculated one from the Alexandria database"}, "ground_state": {"method": "r²SCAN", "program": "dft", "energy_above_hull_meV_per_atom": 63, "magnetic_order": "ferromagnetic", "kind_of_order_is_decided_in_this_method": false}, "notes_on_the_results": {"notes": ["Every transition is moved up by 1.83 eV, which makes the least direct gap 2.93 eV, as in HSE06. The band gap in HSE06 is 2.87 eV, and without phonons nothing is absorbed between the two.", "The transition across r²SCAN's least direct gap, at a point near k = (0.44, 0, −0.51), is forbidden or nearly so: its Kane energy 2|p|²/m is under 0.01 eV. No transition at that point up to 3.0 eV higher has a mean Kane energy of 1 eV.", "Some polarisation reaches 1 per μm at 2.95 eV, and at 3.33 eV all of them do, a spread of 0.38 eV. The first polarisation lies along b and the last at 48° from c, 90° apart.", "Up to 10 eV, the mean ε₂, smoothed by 0.1 eV, has peaks of 1.0 at 3.7 eV, 1.0 at 4.4 eV, 0.89 at 5.0 eV and 1.1 at 5.9 eV.", "Sunlight (AM1.5G) offers 2.6 mA/cm² above the band gap of 2.87 eV, of which a film 500 nm thick on a mirror, with no reflection at its front, absorbs 1.6 by direct transitions. With only the radiative loss of a perfect absorber with that gap, a film's efficiency would be 3.8%. That is as uncertain as the absorption near the edge.", "The shift exceeds the gap that it corrects, so the strength of the absorption near the edge is uncertain. Where that absorption is strong, the index is uncertain too, even at long wavelengths. In a magnet one shift for all transitions is crude, and those within an ion's own shell, which colour many such crystals, are missing.", "The remaining notes are on the crystal's structure and ground state.", "The crystal's relaxation moved far from the starting structure.", "The magnetic order is undecided, since the lowest states are too close to rank with confidence.", "The gap depends on the order: in r²SCAN and on the same k-points, another state, with opposed spins and no net moment, has a gap that is 0.11 eV wider."]}, "run_times": {"this_property": ["HSE06 single point with band energies (11 atoms, 75 k-points, bands at 7 k-points, spin-polarised): 38 s on 16 vCPUs (Intel Xeon).", "r²SCAN single point with independent-particle optics (11 atoms, 288 k-points, 68 bands, k·p interpolation between the k-points, spin-polarised): 26 s on 16 vCPUs (Intel Xeon).", "r²SCAN single point with independent-particle optics (11 atoms, 288 k-points, 1 k-point for the optics, 15 empty bands, spin-polarised): 20 s on 16 vCPUs (Intel Xeon).", "Together these used 22 vCPU-minutes."]}}